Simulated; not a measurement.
{"formula": "WCo2", "space_group": "P6_3/mmc", "property": "relaxed structure and formation energy", "method": {"name": "r²SCAN", "program": "our DFT code", "known_error": "On magnetic metals in our tests, it missed measured formation enthalpies by 0.08 eV per atom and volumes by 2% on average. Its competing phases and elements may have used any of our builds. Put on one zero, their energies agreed within 0.13 meV per atom in nine of ten, but about one magnetic run in fifty ended in another state."}, "notes": ["A learned potential took the relaxation's first steps, and DFT finished it. No distortion of lower symmetry was looked for, except any that an order of spins or orbitals brings, so the crystal may be unstable against one.", "The values with spin–orbit coupling rest on a further run, with no atom moved and the spins started along c. All the others leave it out. In our tests on six compounds, our DFT code and VASP differed by 0.01 eV per atom on average in the coupling's effect on the formation energy.", "The hull is built from a list of measured and predicted phases of these elements, in the same method. Most of those were relaxed by a learned potential and then loosely by DFT, which in a few left the potential's cell as it was.", "In our tests the cohesive energies of 22 transition metals missed by 0.4 eV per atom on average, and a compound carries its elements' errors in proportion.", "The states at the Fermi level are averaged over about 0.1 eV.", "A label such as Co1 counts that element's sites, in the structure's order.", "The formation energy is relative to bcc W and ferromagnetic fcc Co (lower in r²SCAN than its usual form).", "Our list of phases has no other structure of this formula, so none was compared.", "r²SCAN puts the magnetic metals Cr, Fe and Co too low in energy beside many of their compounds, so one that has been made can seem unstable, most of all where that element is among its competing phases. In our tests, the formation energies of CoSb, Co₂P, Zr₂Co, HfCo₂, FeGe, FeSi and Cr₃Si lay about 0.1 to 0.2 eV per atom above measured ones, but those of Pt's alloys with Cr or Fe (CrPt₃, FePt, FePt₃ and Fe₃Pt) lay about as far below.", "r²SCAN can give a metal moments that are too large, or that the real one lacks, and can choose the wrong order."], "values": {"formation_energy_eV_per_atom": 0.079, "energy_above_hull_meV_per_atom": 79, "cohesive_energy_eV_per_atom": 5.73, "band_gap_eV": 0.0, "states_at_fermi_level_per_eV_per_atom": 0.82, "unenhanced_sommerfeld_coefficient_mJ_per_K2_per_mol_of_atoms": 1.93, "density_g_per_cm3": 13.73, "volume_Å3_per_atom": 12.16, "magnetic_order": "ferromagnetic", "kind_of_order_is_decided_in_this_method": true, "net_moment_μB_per_formula_unit": 3.45, "formation_energy_with_spin_orbit_eV_per_atom": 0.09, "band_gap_with_spin_orbit_eV": 0.0, "states_at_fermi_level_with_spin_orbit_per_eV_per_atom": 0.88, "dimensions_of_bonding": 3, "is_polar": false, "nearest_neighbours_Å": {"Co–Co": 2.29, "W–Co": 2.73}, "neighbours": {"W": "12 Co (3 at 2.73 and 9 at 2.75 Å) and 4 W (3 at 2.87 and 1 at 2.88 Å)", "Co1": "6 Co at 2.36 Å and 6 W at 2.75 Å [icosahedron]", "Co2": "6 Co (2 at 2.29, 2 at 2.36 and 2 at 2.40 Å) and 6 W (2 at 2.73 and 4 at 2.75 Å) [icosahedron]"}, "lowest_mixture_of_other_formulas": [{"formula": "Co", "share_of_atoms": 0.667}, {"formula": "W", "share_of_atoms": 0.333}], "energy_above_that_mixture_meV_per_atom": 79}, "structure": {"cell": {"a": 4.69, "c": 7.662}, "sites": [["W", "4f", "1/3", "2/3", 0.062], ["Co", "2a", 0, 0, 0], ["Co", "6h", 0.8295, 0.659, 0.25]], "relaxed_in": "r²SCAN", "before_relaxation": {"source": "a calculated one from the Open Quantum Materials Database", "space_group": "P6_3/mmc", "cell": {"a": 4.655, "c": 7.597}, "sites": [["W", "4f", "1/3", "2/3", 0.0677], ["Co", "2a", 0, 0, 0], ["Co", "6h", 0.8316, 0.6632, 0.25]]}}, "notes_on_the_results": {"notes": ["The relaxed crystal is itself among the listed phases, one built by analogy with a form of WFe₂."]}, "run_times": {"relaxation_and_ground_state": ["The learned potential PET-OMat, first guess at the structure, which DFT may not use (12 atoms): 8 s on 4 vCPUs (Intel Xeon).", "Our DFT code, r²SCAN single point, 2 runs (12 atoms, spin-polarised): 7 s (75 k-points) and 50 s (847 k-points) on 4 vCPUs.", "Our DFT code, r²SCAN relaxation (12 atoms, 320 k-points, spin-polarised, 7 steps): 53 s on 4 vCPUs (Intel Xeon Platinum 8488C).", "Our DFT code, r²SCAN single point, 6 runs (12 atoms): from 10 s (405 k-points, light settings) to 36 s (405 k-points, spin-polarised, light settings) on 4 vCPUs (Intel Xeon), summing to 1.9 min.", "Our DFT code, r²SCAN single point, 8 runs (spin-polarised): from 15 s (12 atoms, 405 k-points, light settings) to 67 s (24 atoms, 250 k-points, light settings) on 16 vCPUs, summing to 4.2 min.", "Our DFT code, r²SCAN relaxation, 2 runs (12 atoms, 320 k-points, spin-polarised): 6 s (5 steps) and 20 s (6 steps) on 16 vCPUs.", "Our DFT code, r²SCAN single point with band energies (12 atoms, 847 k-points, bands at 138 k-points, spin-polarised): 62 s on 4 vCPUs (Intel Xeon 6975P-C).", "Our DFT code, r²SCAN single point with density of states (12 atoms, 144 k-points, 1,152-point k-mesh for the density of states, spin-polarised): 21 s on 4 vCPUs (Intel Xeon 6975P-C).", "Our DFT code, r²SCAN+SOC single point with density of states (12 atoms, 144 k-points, 1,152-point k-mesh for the density of states): 12 min on 4 vCPUs (Intel Xeon 6975P-C).", "Together these used 2.4 vCPU-hours."]}}